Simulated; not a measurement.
{"formula": "BiGeTe3", "space_group": "P-31m", "property": "orbital make-up of the electronic states", "method": {"name": "r²SCAN+rVV10, with Löwdin's projections of the states", "program": "our DFT code", "known_error": "In our tests on 61 crystals, our DFT code and VASP agreed within 0.05 eV on a centre and 1 point on a share nine times in ten, but another choice of orbitals often changes a share by 10 to 60% of itself, and typically moves a centre by 0.1 eV, or by 0.3 for an early metal's d and 0.7 for a metal's p."}, "notes": ["Our DFT code projects the states on free atoms' orbitals, made orthogonal by Löwdin's method, and our own script averages over energy, so counts and shares are approximate.", "A shell's centre is the mean energy of the middle 80% of its filled states, over all its element's atoms, and its marks are the means around their 10% and 90% points. Its count includes its share of the bonds, so a formally empty shell has one too.", "Energies are from the valence-band top, and states are counted down to −17 eV. A shell may have gaps between its marks, so its centre is a mean and needn't be a level. Weight in a distant band can pull a mark far out, and the centre too.", "The shares of the highest filled and the lowest empty state are means over any states that are degenerate with them. Those within 0.3 eV can differ, since a flatter band nearby can outweigh that state.", "The rest of the states lies in shells that aren't named, such as most elements' outer s, or in no orbital, as between the atoms.", "These states are calculated without spin–orbit coupling, which would split Bi 6p and Te 5p, and could mix or swap the make-up of the band edges.", "The remaining notes are on the crystal's structure and ground state.", "Without spin–orbit coupling, the gap in r²SCAN+rVV10 of a compound of Pb, Bi or Po can be far wider than the real one, as it is in PbTe and Bi₂Te₃.", "With spin–orbit coupling a gap in r²SCAN+rVV10 is usually too narrow, so it needn't be nearer the real one than the gap without."], "structure": {"cell": {"a": 7.359, "c": 7.258}, "sites": [["Bi", "2c", "1/3", "2/3", 0], ["Ge", "2e", 0, 0, 0.1661], ["Te", "6k", 0.3349, 0, 0.277]], "relaxed_in": "r²SCAN+rVV10", "starting_structure": "a calculated one, made by putting other elements into a structure from the Materials Project or the Crystallography Open Database and relaxing it with the learned potential PET-OMat"}, "values": {"filled_shells": {"Bi 6s": {"electrons_per_atom": 2.0, "centre_eV": -10.93, "lower_mark_eV": -13.0, "upper_mark_eV": -4.7}, "Bi 6p": {"electrons_per_atom": 2.6, "centre_eV": null, "lower_mark_eV": null, "upper_mark_eV": -2.0}, "Ge 4s": {"electrons_per_atom": 1.4, "centre_eV": -9.65, "lower_mark_eV": -13.0, "upper_mark_eV": -6.1}, "Ge 4p": {"electrons_per_atom": 2.5, "centre_eV": null, "lower_mark_eV": null, "upper_mark_eV": -2.2}, "Te 5s": {"electrons_per_atom": 1.8, "centre_eV": -11.04, "lower_mark_eV": -12.7, "upper_mark_eV": -6.7}, "Te 5p": {"electrons_per_atom": 4.2, "centre_eV": -2.53, "lower_mark_eV": -5.3, "upper_mark_eV": -0.9}}, "shares_within_0.3_eV_of_the_valence_band_top_percent": {"Te 5p": 84, "Bi 6s": 7, "Ge 4s": 3, "Bi 6p": 2, "Ge 4p": 2, "Te 5s": 1, "the rest": 2}, "shares_within_0.3_eV_of_the_conduction_band_bottom_percent": {"Te 5p": 53, "Ge 4s": 19, "Bi 6p": 15, "Te 5s": 6, "Ge 4p": 3, "the rest": 4}, "shares_of_the_highest_filled_state_percent": {"Te 5p": 83, "Ge 4s": 6, "Bi 6s": 6, "Ge 4p": 1, "the rest": 4}, "shares_of_the_lowest_empty_state_percent": {"Te 5p": 53, "Ge 4s": 20, "Bi 6p": 15, "Te 5s": 7, "Ge 4p": 2, "the rest": 4}}, "ground_state": {"method": "r²SCAN+rVV10", "program": "our DFT code", "energy_above_hull_meV_per_atom": 0, "magnetic_order": "none"}, "notes_on_the_results": {"notes": ["Part of Bi 6p lies far down, among the s bands, which pull its lower mark down to −8.9 eV, and can pull its centre too, which comes out at −3.66 eV, so neither is given as a value.", "Part of Ge 4p lies far down, among the s bands, which pull its lower mark down to −11.4 eV, and can pull its centre too, which comes out at −4.83 eV, so neither is given as a value."]}, "run_times": {"this_property": ["Our DFT code, r²SCAN+rVV10 single point with density of states (10 atoms, 100 k-points, 648-point k-mesh for the density of states): 15 s on 16 vCPUs (AMD EPYC)."]}}